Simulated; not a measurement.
{"formula": "MgZn4O5", "space_group": "P3m1", "property": "surface energy and band edges", "of": {"face": "(0 1 -1 1)", "terminations": ["O, with Zn at 0.35 Å, O at 0.56 Å, Zn at 0.91 Å, Zn at 1.00 Å, O at 1.12 Å, O at 1.21 Å and Mg at 1.46 Å beneath it as cut", "O, with Zn at 0.21 Å, O at 0.56 Å, Zn at 0.77 Å, Zn at 0.87 Å, O at 1.11 Å, O at 1.21 Å, Zn at 1.33 Å and Mg at 1.43 Å beneath it as cut"]}, "method": {"name": "r²SCAN on a slab", "program": "dft"}, "notes": ["The cut isn't flat, but goes round some atoms.", "The cut breaks 10.6 Zn–O (1.97 to 1.98 Å) and 2.4 Mg–O (1.96 Å) bonds per nm², for the two new faces together.", "The slab's two sides differ, so its energy and stress are their means, and any pair of numbers is in the order of the terminations.", "The slab is bare and stoichiometric. A learned potential (PET-OMat) chose its cut.", "The remaining notes are on the crystal's structure and ground state.", "The gap of an oxide of Zn, Cd, In or tetravalent Sn in r²SCAN is often half the real one."], "caution": "Some of these results are doubtful; see the notes after them.", "structure": {"cell": {"a": 3.245, "c": 25.895}, "sites": [["Mg", "1a", 0, 0, 0], ["Mg", "1a", 0, 0, 0.1993], ["Zn", "1a", 0, 0, 0.3981], ["Zn", "1a", 0, 0, 0.5985], ["Zn", "1a", 0, 0, 0.799], ["Zn", "1b", "1/3", "2/3", 0.0984], ["Zn", "1b", "1/3", "2/3", 0.2978], ["Zn", "1b", "1/3", "2/3", 0.4983], ["Zn", "1b", "1/3", "2/3", 0.6988], ["Zn", "1b", "1/3", "2/3", 0.8992], ["O", "1a", 0, 0, 0.1229], ["O", "1a", 0, 0, 0.3215], ["O", "1a", 0, 0, 0.522], ["O", "1a", 0, 0, 0.7224], ["O", "1a", 0, 0, 0.9235], ["O", "1b", "1/3", "2/3", 0.0221], ["O", "1b", "1/3", "2/3", 0.2214], ["O", "1b", "1/3", "2/3", 0.4218], ["O", "1b", "1/3", "2/3", 0.6222], ["O", "1b", "1/3", "2/3", 0.8227]], "relaxed_in": "r²SCAN", "starting_structure": "a calculated one from the Materials Project", "slab": {"atoms": 120, "thickness_A": 16.8, "surface_cell": {"a": 3.25, "b": 26.1, "gamma": 93.6}}}, "values": {"mean_surface_energy_J_per_m2": null, "ionisation_energy_eV": null, "electron_affinity_eV": null}, "ground_state": {"method": "r²SCAN", "program": "dft", "energy_above_hull_meV_per_atom": 22, "magnetic_order": "none"}, "notes_on_the_results": {"notes": ["As cut, the slab has an electric field inside, from a polar cut or from charge that passes between its sides, and it wasn't relaxed. Another termination of this face needn't have one. Such a field tilts a slab's levels, and makes its energy depend on its thickness. So its figures are unreliable, and none is given as a value."], "on_the_method": {"known_error": "None applies, since it gives no value."}}, "run_times": {"this_property": ["The learned potential PET-OMat, first guess at the structure, which DFT may not use (20 atoms): 8 s on 4 vCPUs (AMD EPYC).", "The learned potential PET-OMat, screening and relaxations of candidate slabs, 8 runs: from 7 s (at most 128 atoms) to 4.1 min (at most 200 atoms, 5 faces) on 16 vCPUs, summing to 12 min.", "r²SCAN single point, 16 runs: from 20 s (80 atoms, 4 k-points, cell with vacuum) to 7.7 min (120 atoms, 51 k-points, cell with vacuum) on 16 vCPUs (AMD EPYC), summing to 44 min.", "r²SCAN single point, 3 runs (20 atoms): from 28 s (63 k-points) to 29 s (60 k-points) on 4 vCPUs (AMD EPYC), summing to 86 s.", "r²SCAN single point, 2 runs (220 atoms, 30 k-points, cell with vacuum): 11 min each on 32 vCPUs (AMD EPYC).", "r²SCAN single point, 3 runs: from 13 s (20 atoms, 63 k-points) to 2.8 min (80 atoms, 7 k-points, cell with vacuum) on 4 vCPUs, summing to 3.8 min.", "r²SCAN single point (140 atoms, 4 k-points, cell with vacuum): 53 s on 16 vCPUs (AMD EPYC).", "r²SCAN relaxation in a fixed cell (80 atoms, 5 k-points, cell with vacuum, 4 steps): 2.5 min on 4 vCPUs (Intel Xeon 6975P-C).", "r²SCAN relaxation in a fixed cell (140 atoms, 3 k-points, cell with vacuum, 4 steps): 1.7 min on 16 vCPUs (AMD EPYC).", "r²SCAN relaxation in a fixed cell, 2 runs (cell with vacuum): 81 s (120 atoms, 5 k-points, 5 steps) and 2.1 min (220 atoms, 3 k-points, 4 steps) on 16 vCPUs (AMD EPYC).", "r²SCAN single point with band energies, 2 runs (cell with vacuum): 2.7 min (120 atoms, 7 k-points, bands at 16 k-points) and 7.5 min (220 atoms, 4 k-points, bands at 14 k-points) on 16 vCPUs (AMD EPYC).", "r²SCAN single point with band energies, 2 runs (20 atoms, bands at 1 k-point): 9 s (49 k-points) and 21 s (144 k-points) on 4 vCPUs (AMD EPYC).", "HSE06 single point (20 atoms, 144 k-points): 56 s on 16 vCPUs (Intel Xeon 6975P-C).", "HSE06 single point, 2 runs (cell with vacuum): 2.8 min (80 atoms, 4 k-points) and 6.1 min (140 atoms, 3 k-points) on 16 vCPUs (AMD EPYC).", "Together these used 34 vCPU-hours.", "These runs were for 7 cuts of its faces together."]}}